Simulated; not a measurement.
{"formula": "SrPt4Ga2", "space_group": "P4_2/mnm", "property": "relaxed structure and formation energy", "method": {"name": "r²SCAN", "program": "our DFT code", "known_error": "On alloys and other crystals with few anions or none in our tests, it missed measured formation enthalpies by 0.05 eV per atom and volumes by 1.5% on average. Its competing phases and elements may have used any of our builds. Put on one zero, their energies agreed within 0.13 meV per atom in nine of ten, but about one magnetic run in fifty ended in another state."}, "notes": ["A learned potential took the relaxation's first steps, and DFT finished it. No distortion of lower symmetry was looked for, except any that an order of spins or orbitals brings, so the crystal may be unstable against one.", "The values with spin–orbit coupling rest on a further run, with no atom moved. All the others leave it out. In our tests on six compounds, our DFT code and VASP differed by 0.01 eV per atom on average in the coupling's effect on the formation energy.", "The hull is built from a list of measured and predicted phases of these elements, in the same method. Most of those were relaxed by a learned potential and then loosely by DFT, which in a few left the potential's cell as it was.", "In our tests the cohesive energies of 22 transition metals missed by 0.4 eV per atom on average, and a compound carries its elements' errors in proportion.", "The states at the Fermi level are averaged over about 0.1 eV.", "The formation energy is relative to fcc Sr (ferromagnetic in r²SCAN, unlike the real metal; the moments lower that metal by about 8 meV per Sr atom), fcc Pt and α-Ga.", "Our list of phases has no other structure of this formula, so none was compared."], "structure": {"cell": {"a": 7.866, "c": 4.005}, "sites": [["Sr", "2a", 0, 0, 0], ["Pt", "8i", 0.1627, 0.5826, 0], ["Ga", "4f", 0.2741, 0.2741, 0]], "relaxed_in": "r²SCAN", "before_relaxation": {"source": "a calculated one from the Alexandria database", "space_group": "P4_2/mnm", "cell": {"a": 7.932, "c": 4.045}, "sites": [["Sr", "2a", 0, 0, 0], ["Pt", "8i", 0.1628, 0.5829, 0], ["Ga", "4f", 0.2757, 0.2757, 0]]}}, "values": {"formation_energy_eV_per_atom": -0.807, "energy_above_hull_meV_per_atom": 38, "cohesive_energy_eV_per_atom": 5.12, "band_gap_eV": 0.0, "states_at_fermi_level_per_eV_per_atom": 0.38, "unenhanced_sommerfeld_coefficient_mJ_per_K2_per_mol_of_atoms": 0.88, "density_g_per_cm3": 13.5, "volume_Å3_per_atom": 17.7, "magnetic_order": "none", "formation_energy_with_spin_orbit_eV_per_atom": -0.775, "band_gap_with_spin_orbit_eV": 0.0, "states_at_fermi_level_with_spin_orbit_per_eV_per_atom": 0.39, "dimensions_of_bonding": 3, "is_polar": false, "nearest_neighbours_Å": {"Pt–Ga": 2.55, "Sr–Ga": 3.05}, "neighbours": {"Sr": "6 Ga (2 at 3.05 and 4 at 3.21 Å) and 12 Pt (8 at 3.39 and 4 at 3.52 Å)", "Pt": "3 Ga (2 at 2.55 and 1 at 2.58 Å), 6 Pt (1 at 2.83, 4 at 2.85 and 1 at 2.87 Å) and 3 Sr (2 at 3.39 and 1 at 3.52 Å)", "Ga": "6 Pt (4 at 2.55 and 2 at 2.58 Å) and 3 Sr (1 at 3.05 and 2 at 3.21 Å)"}, "lowest_mixture_of_other_formulas": [{"formula": "SrPt3Ga2", "space_group": "P6/mmm", "share_of_atoms": 0.667, "formation_energy_eV_per_atom": -0.947, "structure_is_by_analogy": true}, {"formula": "Pt2Ga", "space_group": "Pnma", "share_of_atoms": 0.191, "formation_energy_eV_per_atom": -0.576, "structure_is_by_analogy": true}, {"formula": "Sr2Pt7", "space_group": "R-3m", "share_of_atoms": 0.143, "formation_energy_eV_per_atom": -0.725, "structure_is_from": "Alexandria"}], "energy_above_that_mixture_meV_per_atom": 38}, "notes_on_the_results": {"notes": ["No lower state came from starting with parallel spins."]}, "run_times": {"relaxation_and_ground_state": ["The learned potential PET-MAD, first guess at the structure, which DFT may not use (14 atoms): 12 s on 4 vCPUs (AMD EPYC).", "Our DFT code, r²SCAN single point, 5 runs (14 atoms): from 19 s (160 k-points, light settings) to 36 s (160 k-points, spin-polarised, light settings) on 4 vCPUs, summing to 2.1 min.", "Our DFT code, r²SCAN relaxation, 2 runs (14 atoms): 10 s (160 k-points, 6 steps) and 15 s (350 k-points, 5 steps) on 16 vCPUs (AMD EPYC).", "Our DFT code, r²SCAN single point with band energies (14 atoms, 180 k-points, bands at 109 k-points): 16 s on 16 vCPUs (AMD EPYC).", "Our DFT code, r²SCAN single point with density of states (14 atoms, 108 k-points, 864-point k-mesh for the density of states): 15 s on 16 vCPUs (AMD EPYC).", "Our DFT code, r²SCAN+SOC single point with density of states (14 atoms, 108 k-points, 864-point k-mesh for the density of states): 40 s on 16 vCPUs (AMD EPYC).", "Together these used 35 vCPU-minutes."]}}